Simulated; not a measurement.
{"formula": "Y5FeAg2", "space_group": "Pbam", "property": "relaxed structure and formation energy", "method": {"name": "r²SCAN", "program": "dft", "known_error": "On magnetic metals in our tests, it missed measured formation enthalpies by 0.08 eV per atom and volumes by 2% on average. Its competing phases and elements may have used any of our builds. Put on one zero, their energies agreed within 0.13 meV per atom in nine of ten, but about one magnetic run in fifty ended in another state."}, "notes": ["A learned potential took the relaxation's first steps, and DFT finished it. No distortion of lower symmetry was looked for, except any that an order of spins or orbitals brings, so the crystal may be unstable against one.", "The hull is built from a list of measured and predicted phases of these elements, in the same method. Most of those were relaxed by a learned potential and then loosely by DFT, which in a few left the potential's cell as it was.", "In our tests the cohesive energies of 22 transition metals missed by 0.4 eV per atom on average, and a compound carries its elements' errors in proportion.", "The states at the Fermi level are averaged over about 0.1 eV.", "A label such as Y1 counts that element's sites, in the structure's order.", "The formation energy is relative to hcp Y (ferromagnetic in r²SCAN, unlike the real metal; the moments lower that metal by about 40 meV per Y atom), ferromagnetic bcc Fe and fcc Ag.", "Our list of phases has no other structure of this formula, so none was compared.", "r²SCAN puts the magnetic metals Cr, Fe and Co too low in energy beside many of their compounds, so one that has been made can seem unstable, most of all where that element is among its competing phases. In our tests, the formation energies of CoSb, Co₂P, Zr₂Co, HfCo₂, FeGe, FeSi and Cr₃Si lay about 0.1 to 0.2 eV per atom above measured ones, but those of Pt's alloys with Cr or Fe (CrPt₃, FePt, FePt₃ and Fe₃Pt) lay about as far below.", "r²SCAN can give a metal moments that are too large, or that the real one lacks, and can choose the wrong order."], "structure": {"cell": {"a": 6.899, "b": 11.814, "c": 5.009}, "sites": [["Y", "2a", 0, 0, 0], ["Y", "4g", 0.1397, 0.2944, 0], ["Y", "4h", 0.1766, 0.5927, 0.5], ["Fe", "2c", 0, 0.5, 0], ["Ag", "4h", 0.1001, 0.8522, 0.5]], "relaxed_in": "r²SCAN", "before_relaxation": {"source": "a guess, made by putting other elements into a known structure and scaling its cell", "space_group": "Pbam", "cell": {"a": 7.697, "b": 11.464, "c": 4.621}, "sites": [["Y", "2a", 0, 0, 0], ["Y", "4g", 0.1414, 0.3003, 0], ["Y", "4h", 0.187, 0.5736, 0.5], ["Fe", "2c", 0, 0.5, 0], ["Ag", "4h", 0.0809, 0.8343, 0.5]]}}, "values": {"formation_energy_eV_per_atom": -0.068, "energy_above_hull_meV_per_atom": 101, "cohesive_energy_eV_per_atom": 3.94, "band_gap_eV": 0.0, "states_at_fermi_level_per_eV_per_atom": 0.83, "unenhanced_sommerfeld_coefficient_mJ_per_K2_per_mol_of_atoms": 1.96, "density_g_per_cm3": 5.83, "volume_Å3_per_atom": 25.51, "magnetic_order": "antiferromagnetic", "kind_of_order_is_decided_in_this_method": true, "net_moment_μB_per_formula_unit": 0.0, "dimensions_of_bonding": 3, "is_polar": false, "nearest_neighbours_Å": {"Y–Fe": 2.61, "Y–Ag": 2.99}, "neighbours": {"Y1": "4 Ag at 3.13 Å, 2 Fe at 3.45 Å and 8 Y (2 at 3.48, 4 at 3.53 and 2 at 3.61 Å)", "Y2": "1 Fe at 2.61 Å, 4 Ag (2 at 3.16 and 2 at 3.47 Å) and 8 Y at 3.48 to 3.68 Å", "Y3": "2 Fe at 2.99 Å, 3 Ag (1 at 2.99, 1 at 3.11 and 1 at 3.23 Å) and 7 Y at 3.28 to 3.68 Å", "Fe": "8 Y (2 at 2.61, 4 at 2.99 and 2 at 3.45 Å, the nearest two 180° apart) [distorted cube]", "Ag": "9 Y at 2.99 to 3.47 Å"}, "shortest_distances_of_other_pairs_Å": {"Ag–Ag": 3.76}, "lowest_mixture_of_other_formulas": [{"formula": "Y2Ag", "space_group": "Pnma", "share_of_atoms": 0.75, "formation_energy_eV_per_atom": -0.221, "structure_is_by_analogy": true}, {"formula": "Y6Fe23", "space_group": "Fm-3m", "share_of_atoms": 0.158, "formation_energy_eV_per_atom": -0.017, "structure_is_from": "the Materials Project"}, {"formula": "Y", "share_of_atoms": 0.092}], "energy_above_that_mixture_meV_per_atom": 101}, "run_times": {"relaxation_and_ground_state": ["The learned potential PET-OMat, first guess at the structure, which DFT may not use (16 atoms): 8 s on 4 vCPUs (AMD EPYC).", "r²SCAN single point, 2 runs (16 atoms): 26 s (120 k-points, light settings) and 51 s (24 k-points, spin-polarised) on 4 vCPUs (Intel Xeon).", "r²SCAN single point, 25 runs (spin-polarised): from 13 s (16 atoms, 120 k-points, light settings) to 1.7 min (32 atoms, 60 k-points, light settings) on 16 vCPUs, summing to 17 min.", "r²SCAN relaxation (16 atoms, 108 k-points, spin-polarised, 7 steps): 96 s on 16 vCPUs (Intel Xeon).", "r²SCAN single point with band energies (16 atoms, 210 k-points, bands at 178 k-points, spin-polarised): 2.8 min on 16 vCPUs (Intel Xeon).", "Together these used 5.9 vCPU-hours."]}}